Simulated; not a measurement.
{"formula": "Ce2W3O12", "space_group": "C2/c", "property": "effective masses", "method": {"name": "r²SCAN+U without spin–orbit coupling or phonons, as the bare bands' conductivity masses, averaged over each edge's carriers at 300 K", "program": "The DFT code and BoltzTraP2 26.3.1"}, "notes": ["A carrier's mass is the harmonic mean over directions.", "The distance to the next band is the least at one k-point, among the states within 0.1 eV of the edge.", "A density-of-states mass is that of one band with both spins which would hold as many carriers.", "Spin–orbit coupling on its heavy atoms can change the masses markedly.", "The moments are held in their order, which a real crystal may have lost at 300 K. Another order, even of nearly the same energy, can halve or double a heavy mass.", "Values are capped at 50 mₑ. A heavier mass is only rough, and the interpolation's noise can make it far too light.", "These masses can depend strongly on the U, and with the same U two codes differed by a quarter in one of our tests. Real carriers in such a crystal may hop as small polarons, which are left out.", "The remaining notes are on the crystal's structure and ground state.", "In our tests on UO₂, CeO₂ and CeF₃, the gap in r²SCAN+U was about 1 to 3 eV too narrow (against the measured gaps in Chen and Kaltsoyannis, J. Phys. Chem. C 126, 11426, 2022; Lukens et al., Chemical Science, 2023; and Itoh et al., Journal of Luminescence, 2009).", "r²SCAN+U can choose the wrong magnetic order, or give one to a crystal that really has none."], "caution": "Some of these results are doubtful; see the notes after them.", "values": {"electron_mass_mₑ": 2.8, "electron_masses_by_direction_mₑ": {"at 6° from c": 2.2, "along b": 2.8, "at 6° from the normal to the bc plane": 4.1}, "electron_density_of_states_mass_mₑ": 1.6, "effective_density_of_conduction_states_at_300_K_per_cm3": 5.3e+19, "conduction_bottom_at": "Γ", "distance_to_the_next_conduction_band_of_its_spin_eV": 0.09, "distance_to_the_conduction_bottom_of_the_other_spin_eV": 0.08, "hole_mass_mₑ": "over 50", "hole_masses_by_direction_mₑ": {"at 6° from [101]": "over 50", "at 17° from [10−1]": "over 50", "along b": "over 50"}, "hole_density_of_states_mass_mₑ": 24, "effective_density_of_valence_states_at_300_K_per_cm3": 2.9e+21, "valence_top_at": "Γ", "distance_to_the_next_valence_band_of_its_spin_eV": 0.0, "distance_to_the_valence_top_of_the_other_spin_eV": 2.75}, "structure": {"cell": {"a": 7.872, "b": 11.754, "c": 11.659, "beta": 109.66}, "sites": [["Ce", "8f", 0.1802, 0.1267, 0.0955], ["W", "4e", 0, 0.8827, 0.25], ["W", "8f", 0.1543, 0.3543, 0.5472], ["O", "8f", 0.0127, 0.0404, 0.8871], ["O", "8f", 0.0689, 0.3003, 0.9603], ["O", "8f", 0.1164, 0.2127, 0.4268], ["O", "8f", 0.1364, 0.4627, 0.4412], ["O", "8f", 0.192, 0.2044, 0.7805], ["O", "8f", 0.2229, 0.423, 0.6924]], "relaxed_in": "r²SCAN+U (U = 1 eV on Ce and 3 eV on W)", "starting_structure": "a measured one from the Crystallography Open Database"}, "ground_state": {"method": "r²SCAN+U", "program": "dft", "energy_above_hull_meV_per_atom": 0, "magnetic_order": "ferromagnetic", "kind_of_order_is_decided_in_this_method": false}, "notes_on_the_results": {"notes": ["Holes, whose edge lies at Γ: 110 mₑ at 6° from [101], 300 at 17° from [10−1] and 400 along b, with a harmonic mean of 200. Their density-of-states mass, that of one band with both spins which would hold as many carriers as all their valleys do, is 23.6 mₑ. At the edge's own wavevector, the next band of its spin lies 0.02 eV lower. Among the states within 0.1 eV of the edge, that vertical distance falls to zero. The other spin's edge lies about 2.75 eV lower.", "The gap of these bands, 1.57 eV, is well under HSE06's, 3.07, so their edges may be other states than the real ones, or have other shapes.", "The conduction band may be cerium's 4f, which r²SCAN misplaces.", "The remaining notes are on the crystal's structure and ground state.", "The magnetic order is undecided, since the lowest states are too close to rank with confidence."], "on_the_method": {"known_error": "We have no test on magnets or on bands as narrow as its holes', whose masses depend strongly on the functional and the U, and whose real carriers often hop as small polarons."}}, "run_times": {"this_property": ["r²SCAN+U single point with band energies, 6 runs (34 atoms, 96 k-points, spin-polarised): from 99 s (bands at 1 k-point) to 5.4 min (bands at 320 k-points) on 16 vCPUs (AMD EPYC), summing to 21 min.", "BoltzTraP2, band interpolation and Boltzmann transport (34 atoms, 22 bands, 319 irreducible k-points): 7 s on 4 vCPUs (AMD EPYC).", "Together these used 5.7 vCPU-hours."]}}